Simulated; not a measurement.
{"fragment": "Al(CH3)3", "formula": "AlC3H9", "covered_by": "Co*, 16 in the cell, or 17.6 a nm²", "face": "CoAl(110)", "about": "Part of a network of reactions for the thermal atomic layer deposition of CoAl on itself. The slab was cut from the crystal at rev-vdW-DF2's lattice (a = 2.839 Å), and is 6.2 Å thick, with its lowest 50% of atoms held and Al and Co outermost. It's the face that NiAl and RhAl have lowest in rev-vdW-DF2, and its surface energy is 5% above that of CoAl's own lowest, (210), at the middle of the film's range of chemical potentials. In rev-vdW-DF2's tests of this slab with Cl, CO and an adatom, a finer k-mesh than the energies' moved an energy of adsorption by up to 0.02 eV (0.8%), a wider cell (where the site was the same) by 0.006 eV (0.3%), and more held layers by 0.04 eV (1.9%), where the percentages are of those energies' mean size. The clean slab has no moment in rev-vdW-DF2, but r²SCAN+rVV10 has a magnetic state that is 41 meV an atom lower, which isn't used.", "method": "Plane-wave PAW DFT in our DFT code. rev-vdW-DF2 made the structures and vibrations, from starts that learned potentials proposed, and r²SCAN+rVV10, optB88-vdW and RPBE are single points on those structures. optB88-vdW is close kin to rev-vdW-DF2, so their agreement shows little. RPBE has no dispersion, so it binds large fragments too weakly, to the slab and to each other. A star marks what is adsorbed. Energies are electronic, with no zero-point energy unless they say so. PET-MAD ran with D3 dispersion. The slab is Al32Co32, with its lowest 32 atoms held, in a cell of 0.91 nm² by 25 Å, with a dipole correction. Its k-mesh is 2×2 shifted for structures and 3×3 shifted for energies, which are extrapolated from a Gaussian smearing of 0.2 eV. Each energy had a search for lower electronic states. rev-vdW-DF2's also tested for a magnet, and the other methods have spin only where it found one. In a bond or a structure the slab's atoms are marked (s) and the layer's (l), and z is from the slab's highest atom under the layer alone. Atoms count as bonded within 1.22 times the sum of their covalent radii plus 0.1 Å, and hollows of different stacking aren't told apart. The layer serves as the surface. Its atoms stay near their places in the lowest arrangement found in which all touch the slab, and none of the slab's moves by over about 1.8 Å. Each energy is taken against that layer alone. Whatever the equation names is added to the whole layer. Whether such a layer would form, or last at a process's temperature, isn't tested here.", "the_layer_alone_in_rev-vdW-DF2": {"copies_by_their_bonds": {"Co to 2 Al and 2 Co": 16}, "contacts_of_bonding_length_between_copies": {"Co–Co": 32}}, "known_errors": ["Against 9 binding energies of H, O and small molecules on Ru, Rh and Ir, derived from measurements, the mean absolute error was 0.33 eV (29% of the mean size) in rev-vdW-DF2, 0.49 (43%) in r²SCAN+rVV10, 0.33 (29%) in optB88-vdW and 0.29 (25%) in RPBE. In rev-vdW-DF2, all of them were too strong. RPBE's error is mostly that of NH₃ and two alkanes, which it binds too weakly or not at all. In rev-vdW-DF2, 7 differences between them of over 0.2 eV (0.61 on average) were 25% off, and 100% had the right sign. So rev-vdW-DF2 missed our pass mark (0.2 eV and 25%, with differences under 50% off and 85% right in sign). Trends between faces are barely tested. No measured case had a halogen, a precursor or a large ligand, or was on Mo or a compound.", "In all 26 whole reactions that were checked against tabulated enthalpies (of metal halides, carbonyls and RuO₄), all four methods put the way from the gaseous precursor to the film too far uphill, by a mean 1.6 to 1.9 eV a molecule (47% to 57% of the mean size). Their spread doesn't show this error, and how it's shared among the steps is unknown.", "That check is of clean faces. Among spectators only two values were checked, water's binding among O on Ru and CO's barrier to burning among O on Rh (with 0.44 of a layer, against the measured 0.5), and the mean absolute error was 0.18 eV (20% of the mean size) in rev-vdW-DF2, 0.33 (37%) in r²SCAN+rVV10, 0.18 (21%) in optB88-vdW and 0.27 (30%) in RPBE. These are too few for a pass.", "A lower arrangement may exist. A fragment that is no step's reactant has seldom had such a start.", "Of 161 random states and tops on covered faces, a search twice as long from another seed found one lower by over 0.1 eV for 29 (18%), by 1.12 eV at most, and only a higher one for 25. It found one for 1 of the 2 that had none.", "In 14 random cases with no spin in the narrower cells, VASP's r²SCAN+rVV10 gave the saddles' heights over their two ends within 0.008 eV of this program's on average (1.0% of their mean size), and 0.04 eV at worst."], "search": "The learned potential PET-MAD relaxed 112 starts, and then 64 changes to the lowest. The starts brought the free molecule down onto the layer, and as that could bond its centre to the surface, 48 more were docked. Another learned potential relaxed the lowest again, with more starts. DFT relaxed 6 of the proposed structures.", "outcome": "No minimum was found in which it and the layer both stay whole. In rev-vdW-DF2 the lowest of the starts that broke gave Al(CH3)* + 2 CH3*.", "run_times": ["a search for a fragment's layers with the learned potential PET-MAD (85 atoms): 2,120 s on 16 vCPUs (AMD EPYC).", "anneals by molecular dynamics, and relaxations with a learned potential, and not DFT (80 atoms): 112 s on one shared H100.", "relaxations with a learned potential, and not DFT, 2 runs (80 to 93 atoms): 1 to 35 s each on one shared H100.", "rev-vdW-DF2 relaxation of a slab in our DFT code, 10 runs (80 to 93 atoms): 163 to 1,193 s each on 16 vCPUs (AMD EPYC, Intel Xeon).", "rev-vdW-DF2 single point on a slab in our DFT code, with a search for lower electronic states, 4 runs (80 atoms): 45 to 337 s each on 16 vCPUs (AMD EPYC).", "a search for a fragment's poses with the learned potential PET-MAD (93 atoms): 1,248 s on 16 vCPUs (AMD EPYC).", "r²SCAN+rVV10 single point on a slab in our DFT code, with a search for lower electronic states (80 atoms): 191 s on 16 vCPUs (Intel Xeon).", "optB88-vdW single point on a slab in our DFT code, with a search for lower electronic states (80 atoms): 712 s on 16 vCPUs (Intel Xeon).", "RPBE single point on a slab in our DFT code, with a search for lower electronic states (80 atoms): 169 s on 16 vCPUs (AMD EPYC)."]}